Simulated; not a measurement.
{"formula": "Sr3NiAu", "space_group": "C2/m", "property": "relaxed structure and formation energy", "method": {"name": "r²SCAN", "program": "dft", "known_error": "On layered and molecular crystals in our tests, it missed measured formation enthalpies by 0.09 eV per atom on average, and without dispersion forces made volumes 4% too large. Its competing phases and elements may have used any of our builds. Put on one zero, their energies agreed within 0.13 meV per atom in nine of ten, but about one magnetic run in fifty ended in another state."}, "notes": ["The values with spin–orbit coupling rest on a further run, with no atom moved and the spins started along c. All the others leave it out.", "The hull is built from a list of measured and predicted phases of these elements, in the same method. Most of those were relaxed by a learned potential and then loosely by DFT, which in a few left the potential's cell as it was.", "In our tests the cohesive energies of 22 transition metals missed by 0.4 eV per atom on average, and a compound carries its elements' errors in proportion.", "The states at the Fermi level are averaged over about 0.1 eV.", "A label such as Sr1 counts that element's sites, in the structure's order.", "The formation energy is relative to fcc Sr (ferromagnetic in r²SCAN, unlike the real metal; the moments lower that metal by about 8 meV per Sr atom), ferromagnetic fcc Ni and fcc Au.", "Our list of phases has no other structure of this formula, so none was compared."], "caution": "Some of these results are doubtful; see the notes after them.", "values": {"formation_energy_eV_per_atom": -0.306, "energy_above_hull_meV_per_atom": 69, "cohesive_energy_eV_per_atom": 3.0, "band_gap_eV": 0.0, "states_at_fermi_level_per_eV_per_atom": 0.78, "unenhanced_sommerfeld_coefficient_mJ_per_K2_per_mol_of_atoms": 1.83, "density_g_per_cm3": 4.95, "volume_Å3_per_atom": 34.81, "magnetic_order": "ferromagnetic", "kind_of_order_is_decided_in_this_method": false, "net_moment_μB_per_formula_unit": 0.24, "formation_energy_with_spin_orbit_eV_per_atom": -0.308, "band_gap_with_spin_orbit_eV": 0.0, "dimensions_of_bonding": 2, "is_polar": false, "nearest_neighbours_Å": {"Ni–Ni": 2.24, "Sr–Ni": 2.88, "Au–Au": 3.08, "Sr–Au": 3.21}, "neighbours": {"Sr1": "4 Au (2 at 3.21 and 2 at 3.26 Å) and 6 Sr at 3.90 to 4.26 Å", "Sr2": "3 Ni (1 at 3.02 and 2 at 3.23 Å), 2 Au at 3.34 Å and 6 Sr at 3.99 to 4.14 Å", "Sr3": "3 Ni (1 at 2.88 and 2 at 3.12 Å) and 1 Au at 3.22 Å", "Ni": "2 Ni at 2.24 Å (135° apart) and 6 Sr at 2.88 to 3.23 Å", "Au": "1 Au at 3.08 Å and 7 Sr at 3.21 to 3.34 Å"}, "lowest_mixture_of_other_formulas": [{"formula": "Sr7Au3", "space_group": "Pnma", "share_of_atoms": 0.667, "formation_energy_eV_per_atom": -0.539, "structure_is_by_analogy": true}, {"formula": "Sr2Ni3", "space_group": "P-3m1", "share_of_atoms": 0.333, "formation_energy_eV_per_atom": -0.048, "structure_is_from": "OQMD"}], "energy_above_that_mixture_meV_per_atom": 69}, "structure": {"cell": {"a": 18.157, "b": 4.144, "c": 9.405, "beta": 100.34}, "sites": [["Sr", "4i", 0.058, 0, 0.3444], ["Sr", "4i", 0.2188, 0, 0.7054], ["Sr", "4i", 0.3945, 0, 0.0422], ["Ni", "4i", 0.235, 0, 0.0305], ["Au", "4i", 0.4258, 0, 0.3906]], "relaxed_in": "r²SCAN", "before_relaxation": {"source": "a calculated one from the Alexandria database", "space_group": "C2/m", "cell": {"a": 17.282, "b": 4.241, "c": 8.969, "beta": 90.11}, "sites": [["Sr", "4i", 0.0503, 0, 0.3214], ["Sr", "4i", 0.2418, 0, 0.6931], ["Sr", "4i", 0.3925, 0, 0.0596], ["Ni", "4i", 0.2269, 0, 0.0386], ["Au", "4i", 0.3982, 0, 0.4234]]}}, "notes_on_the_results": {"notes": ["DFT reaches this structure both by itself and after a learned potential has taken the relaxation's first steps. No distortion of lower symmetry was looked for, except any that an order of spins or orbitals brings, so the crystal may be unstable against one.", "The crystal's relaxation moved far from the starting structure.", "The strongest bonds, judged by their lengths, form layers, and the shortest contact between those is Sr–Sr at 4.05 Å.", "The Sr₇Au₃ in the mixture lies 2 meV per atom below a measured form, which is in space group P6_3mc (COD 1510514).", "The magnetic order is undecided, since the lowest states are too close to rank with confidence. DFT often gives a metal weak moments that the real one lacks, so this one's may not be real.", "Its states at the Fermi level have no value with spin–orbit coupling, since the ground state and the further runs with it and without it don't all have the same net moment, which may or may not be the coupling's doing.", "The Sr–Sr contact of 4.05 Å isn't counted as a bond, but is at most 5% longer than the bonds in Sr metal, so the crystal's bonding may well be three-dimensional after all."]}, "run_times": {"relaxation_and_ground_state": ["The learned potential PET-OMat, first guess at the structure, which DFT may not use (10 atoms): 10 s on 4 vCPUs (AMD EPYC).", "r²SCAN single point, 3 runs (10 atoms): from 10 s (108 k-points, light settings) to 69 s (36 k-points, spin-polarised) on 4 vCPUs (AMD EPYC), summing to 1.9 min.", "r²SCAN single point, 25 runs (spin-polarised): from 12 s (10 atoms, 120 k-points, light settings) to 3.6 min (20 atoms, 144 k-points) on 16 vCPUs, summing to 29 min.", "r²SCAN relaxation, 5 runs (10 atoms, spin-polarised): from 22 s (60 k-points, 2 steps) to 59 s (60 k-points, 9 steps) on 16 vCPUs (AMD EPYC), summing to 3.5 min.", "r²SCAN single point (10 atoms, 108 k-points, spin-polarised, light settings): 1.9 min on 16 vCPUs (AMD EPYC).", "r²SCAN single point with band energies (10 atoms, 288 k-points, bands at 204 k-points, spin-polarised): 81 s on 16 vCPUs (AMD EPYC).", "r²SCAN single point with density of states (10 atoms, 60 k-points, 480-point k-mesh for the density of states, spin-polarised): 41 s on 16 vCPUs (AMD EPYC).", "r²SCAN+SOC single point with density of states (10 atoms, 60 k-points, 480-point k-mesh for the density of states): 2.3 min on 16 vCPUs (AMD EPYC).", "Together these used 11 vCPU-hours."]}}